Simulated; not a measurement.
{"formula": "MgTe", "space_group": "R3m", "property": "lattice thermal conductivity", "of": {"temperature_K": 300}, "method": {"name": "the phonons' Boltzmann equation with three-phonon, four-phonon and isotope scattering, and wave-like tunnelling between branches, on forces from r²SCAN+rVV10", "program": "The DFT code, phono3py 4.13 and FourPhonon 1.3, with our own scripts for the force constants", "known_error": "In our test of r²SCAN near 300 K on 44 crystals that are bonded in three dimensions, it lay typically 13% above single crystals' measured values and 50% above polycrystals', and one in ten was off by a factor of 2."}, "notes": ["The conductivity is a mean over directions, for the perfect lattice as it is at 0 K, whether or not that survives to this temperature.", "The force constants were fitted to the forces in 186 randomly displaced supercells, with Born charges found by perturbation theory with r²SCAN.", "The strongest bonds set the cubic forces' share, which says little of a loosely held atom.", "The carriers' medians are weighted by the heat that each mode carries, and that of the free path needn't be the product of the other two. These medians follow whichever modes still carry the heat, so more scattering can raise them.", "Branches are counted from the lowest at each wavevector.", "The phonons' mesh has 2,025 wavevectors, and a listed mode's share of the heat is that of all its equivalent wavevectors together. The modes nearest Γ also stand for the longer waves that the mesh misses, so their shares, and those of the lowest frequencies, depend on the mesh. The four-phonon rates are sampled at random, so the lifetime and share of a mode that is scattered mostly that way can be far off.", "Tunnelling between branches is in the conductivity, and is left out of the shares of the heat and of the medians.", "The grains' walls are taken to scatter every phonon. The values by axis within one grain include tunnelling.", "An element's sites are numbered in the order in which the structure lists them.", "Wavevectors q are in the reciprocal axes of the conventional cell.", "The values leave out spin–orbit coupling.", "The remaining notes are on the crystal's structure and ground state.", "The gap in r²SCAN+rVV10 is typically 20 to 30% too narrow, by our tests.", "With spin–orbit coupling a gap in r²SCAN+rVV10 is usually too narrow, so it needn't be nearer the real one than the gap without."], "structure": {"cell": {"a": 4.559, "c": 33.413}, "sites": [["Mg", "3a", 0, 0, 0], ["Mg", "3a", 0, 0, 0.222], ["Mg", "3a", 0, 0, 0.4444], ["Te", "3a", 0, 0, 0.0835], ["Te", "3a", 0, 0, 0.3056], ["Te", "3a", 0, 0, 0.528]], "relaxed_in": "r²SCAN+rVV10", "starting_structure": "a calculated one from the Alexandria database"}, "values": {"conductivity_W_per_m_K": 12, "conductivity_by_axis_W_per_m_K": {"a": 11, "b": 11, "c": 12}, "isotopically_pure_conductivity_W_per_m_K": 12, "conductivity_in_100_nm_grains_W_per_m_K": 5.2, "conductivity_by_axis_within_one_100_nm_grain_W_per_m_K": {"a": 5.4, "b": 5.4, "c": 4.9}, "frequency_below_which_heat_is_carried_in_100_nm_grains_cm-1": {"50%": 54, "90%": 89}, "percent_of_heat_by_the_lowest_three_branches_in_100_nm_grains": 43, "lattice_thermal_diffusivity_mm2_per_s": 9.9, "isochoric_heat_capacity_MJ_per_m3_K": 1.16, "heat_carriers": {"median_free_path_nm": 91, "median_speed_km_per_s": 1.9, "median_lifetime_ps": 48, "percent_of_heat_capacity_that_carries_half_the_heat": 2.0}, "frequency_below_which_heat_is_carried_cm-1": {"50%": 35, "90%": 78}, "percent_of_heat_by_frequency_cm-1": {"0 to 10": 4, "10 to 20": 18, "20 to 30": 22, "30 to 40": 11, "40 to 50": 10, "50 to 60": 12, "60 to 70": 8, "70 to 80": 6, "80 to 90": 4, "over 90": 5}, "percent_of_heat_by_branch": {"1": 17, "2": 23, "3": 23, "4": 6, "5": 6, "6": 7, "7 to 18": 18}, "modes_that_carry_the_most_heat": [{"branch": 3, "at": "q = (1/15, 0, 0)", "equivalent_wavevectors": 6, "frequency_cm-1": 22, "speed_km_per_s": 3.9, "lifetime_ps": 360, "percent_of_heat": 5.9}, {"branch": 3, "at": "q = (0, 0, 1/3)", "equivalent_wavevectors": 2, "frequency_cm-1": 14, "speed_km_per_s": 4.2, "lifetime_ps": 1200, "percent_of_heat": 4.2}, {"branch": 3, "at": "q = (1/15, 0, 1/3)", "equivalent_wavevectors": 6, "frequency_cm-1": 26, "speed_km_per_s": 3.9, "lifetime_ps": 170, "percent_of_heat": 2.3}, {"branch": 2, "at": "q = (1/15, 0, 0)", "equivalent_wavevectors": 6, "frequency_cm-1": 10, "speed_km_per_s": 1.7, "lifetime_ps": 560, "percent_of_heat": 1.9}, {"branch": 2, "at": "q = (1/15, 0, 1/3)", "equivalent_wavevectors": 6, "frequency_cm-1": 12, "speed_km_per_s": 2.2, "lifetime_ps": 420, "percent_of_heat": 1.8}, {"branch": 3, "at": "q = (0, 1/15, 1/3)", "equivalent_wavevectors": 6, "frequency_cm-1": 24, "speed_km_per_s": 3.7, "lifetime_ps": 130, "percent_of_heat": 1.6}, {"branch": 2, "at": "q = (0, 1/15, 1/3)", "equivalent_wavevectors": 6, "frequency_cm-1": 12, "speed_km_per_s": 2.0, "lifetime_ps": 430, "percent_of_heat": 1.5}, {"branch": 1, "at": "q = (0, 1/15, 1/3)", "equivalent_wavevectors": 6, "frequency_cm-1": 12, "speed_km_per_s": 1.8, "lifetime_ps": 460, "percent_of_heat": 1.4}], "heat_capacity_weighted_anharmonic_linewidth_percent_of_frequency": 0.89, "cubic_forces_at_classical_thermal_displacements_percent_of_harmonic": 23, "four_phonon_percent_of_heat_carrying_phonons_scattering": 20, "tunnelling_percent_of_conductivity": 1}, "ground_state": {"method": "r²SCAN+rVV10", "program": "dft", "energy_above_hull_meV_per_atom": 0, "magnetic_order": "none"}, "notes_on_the_results": {"notes": ["The conductivity would be 28% higher without four-phonon scattering, and unchanged in the relaxation-time approximation.", "Our own correction for the longest sound waves, which phono3py's mesh samples poorly, gives 9% of the conductivity.", "By the fitted force constants, the lowest optical mode at Γ is 36 cm⁻¹, moving the atoms mostly perpendicular to c, with 84% of its kinetic energy on Te (50% on Te2 and 32% on Te1) and 16% on Mg; and the lowest mode of the waves that double the cell, at q = (0, 0, 3/2), is 23 cm⁻¹, moving the atoms mostly perpendicular to c, with 84% of its kinetic energy on Te (57% on Te2 and 19% on Te1) and 16% on Mg (11% on Mg1). Under 40 cm⁻¹ the fit can be off by tens of cm⁻¹, and can hide a weak instability. A mode can be low because its atoms are heavy, so these shares needn't show which atom is held most loosely.", "A separate calculation of its harmonic spectrum, by frozen waves, found no imaginary mode at its own wavevectors."]}, "run_times": {"this_property": ["Drawing of randomly displaced supercells: 1 s on 4 vCPUs (AMD EPYC).", "r²SCAN+rVV10 single point, 90 runs: from 7 s (30 atoms, 2×2×2 k-mesh) to 21 s (30 atoms, 20 k-points) on 16 vCPUs, summing to 17 min.", "r²SCAN+rVV10 single point, 100 runs: from 13 s (18 atoms, 2×2×2 k-mesh) to 28 s (24 atoms, 8 k-points) on 4 vCPUs, summing to 35 min.", "r²SCAN DFPT permittivity and Born charges with their ground state (6 atoms, 50 k-points, further k-points of its own for the field's response): 83 s on 4 vCPUs (Intel Xeon).", "phono3py and FourPhonon, phonon Boltzmann transport with three-phonon scattering and randomly sampled four-phonon processes, after a fit of force constants to given forces (6 atoms, 2,025 three-phonon q-points): 3.0 min on 16 vCPUs (Intel Xeon).", "Together these used 7.7 vCPU-hours."]}}